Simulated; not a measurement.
{"material": "Au(001) on La₂O₃(0001) (A-type sesquioxide structure)", "family": "metal films on oxides and halides", "design": {"metal": "Au(001)", "substrate": "La2O3(0001)"}, "interface": "Au(001) on La₂O₃(0001) (A-type sesquioxide structure)", "metal_structure": "fcc", "model": "A clean film on a clean face, at 0 K. It is strained to a common cell with at least six of its atoms to a layer, and never to a smaller one or a multiple of that, even where the two lattices match, so it usually meets the face at many different sites. The work of adhesion is the work to part them, or twice the metal's surface energy if that is less. The contact angle follows from it by the Young–Dupré equation.", "method": "r²SCAN+rVV10 with PAW at 450 eV, in the DFT code. The learned potential PET-MAD searched for the face's reconstruction and the film's placing, and DFT relaxed the lowest that it found, with the ceramic's lower half held and the film's outer layers rigid. There is no dipole correction. Each material's crystal and surface energy, and an insulator's band edges, were calculated once beforehand, and aren't among this design's timed runs.", "check_against_measurements": {"summary": "The work of adhesion was compared with published wetting, mostly read at second hand (Harding 1970, Ogino 1973, Li 1992, Gladkikh 2015, and others). Nearly all is of liquid drops, whose works were divided by 0.78, the median ratio of the liquids' measured tensions to the calculated surface energies. On 46 pairs, changes were 0.73 J/m² off, against 0.84 for predicting none, but changes of substrate alone were no better than predicting none, and Fe, Co and Ni on silica came out about 1 J/m² too low. So the least change is supported only for a change of metal. A single contact angle, fitted to all pairs, does better, at 0.60. Pairs that reacted in the laboratory were left out, though some are allowed here, such as Ti on MgO. The angle was not scored, and the height and the barrier are unchecked. Three pairs that were found later, on Y₂O₃ and BaTiO₃, were missed by 0.4 to 0.6 J/m², and leave those figures nearly as they are. Only 16 of the listed crystals were compared, so the rest are unchecked, as are films of Sb, Bi and compounds.", "properties": {"work of adhesion": {"bar": "missed, with an error in a change of 0.73 J/m² where at most 0.45 was allowed, and 73% of signs right where 80% were needed", "least_change_taken_as_resolved": "0.8 J/m²"}}, "failed": {"a work of adhesion's change between two substrates": "an error in a change of 0.68 J/m², against a bar of 0.45 and 0.60 for predicting no change"}}, "work_of_adhesion_J_per_m2": 0.84, "work_to_part_J_per_m2": 0.84, "work_to_part_before_sides_relax_J_per_m2": 1.08, "work_to_part_by_PET_MAD_J_per_m2": 0.5, "given_back_as_sides_relax_J_per_m2": {"film": 0.03, "ceramic": 0.21}, "contact_angle_degrees": 113, "metal_surface_energy_J_per_m2": 1.39, "ceramic_surface_energy_mean_of_both_faces_J_per_m2": 0.98, "first_layer_above_highest_ceramic_atom_angstrom": 2.2, "first_layer_to_nearest_ceramic_atom": {"Au–O": {"least_angstrom": 2.25, "mean_angstrom": 2.98, "film_atoms": 11, "film_atoms_near_the_least": 4, "near_means_within_angstrom": 0.35}, "Au–La": {"least_angstrom": 3.19, "mean_angstrom": 3.41, "film_atoms": 11, "film_atoms_near_the_least": 10, "near_means_within_angstrom": 0.35}}, "in_the_top_angstrom_of_a_cell_of_the_bare_face": "1 O and 1 La", "area_angstrom2": 93.6, "film_principal_strains": [0.0561, -0.0419], "angle_as_laid_between_film_shortest_in_plane_bond_and_face_shortest_repeat_degrees": 5.8, "k_mesh": [4, 2, 1], "electron_barrier_with_HSE06_edges_eV": 3.13, "ceramic_HSE06_gap_on_its_mesh_eV": 5.29, "barrier_range_over_the_middle_atoms_eV": 0.52, "barrier_definition": "The bulk's HSE06 conduction edge, lined up on the electrostatic potential at the slab's middle atoms, less the slab's r²SCAN+rVV10 Fermi level. The range is the span of those atoms' line-ups. That span is between single sites of a thin, relaxed slab, and isn't the mean's error. In 173 test designs the innermost atoms alone moved the mean by at most about 0.25 eV.", "bulk_HSE06_and_r2SCAN_edges_seconds_on_16_CPUs": 53, "structure_relaxed_by_PET_MAD": {"cell_angstrom": [[0.0, 6.805, 0.0], [-13.75, 3.402, 0.0], [0.0, 0.0, 30.018]], "elements": ["O", "O", "O", "O", "O", "O", "O", "La", "La", "La", "La", "La", "La", "La", "O", "O", "O", "O", "O", "O", "O", "La", "La", "La", "La", "La", "La", "La", "O", "O", "O", "O", "O", "O", "O", "O", "O", "O", "O", "O", "O", "O", "La", "La", "La", "La", "La", "La", "La", "O", "O", "O", "O", "O", "O", "O", "La", "La", "La", "La", "La", "La", "La", "O", "O", "O", "O", "O", "O", "O", "Au", "Au", "Au", "Au", "Au", "Au", "Au", "Au", "Au", "Au", "Au", "Au", "Au", "Au", "Au", "Au", "Au", "Au", "Au", "Au", "Au", "Au", "Au", "Au", "Au", "Au", "Au", "Au", "Au", "Au", "Au", "Au", "Au", "Au", "Au", "Au", "Au", "Au", "Au", "Au", "Au", "Au", "Au", "Au"], "positions_angstrom": [[-9.816, 5.675, 5.5], [-11.78, 9.077, 5.5], [-5.888, 5.675, 5.5], [-7.852, 2.272, 5.5], [-13.745, 5.675, 5.5], [-1.959, 5.675, 5.5], [-3.923, 2.272, 5.5], [-7.84, 4.549, 6.103], [-9.804, 7.951, 6.103], [-3.911, 4.549, 6.103], [-5.876, 7.951, 6.103], [-11.768, 4.549, 6.103], [-13.733, 7.951, 6.103], [-1.947, 1.147, 6.103], [-9.841, 3.388, 7.606], [-11.805, 6.79, 7.606], [-5.912, 3.388, 7.606], [-7.876, 6.79, 7.606], [-0.019, 6.79, 7.606], [-1.983, 3.388, 7.606], [-3.948, 6.79, 7.606], [-9.818, 5.673, 9.084], [-11.782, 9.076, 9.084], [-5.889, 5.673, 9.084], [-7.853, 2.271, 9.084], [-13.746, 5.673, 9.084], [-1.96, 5.673, 9.084], [-3.925, 2.271, 9.084], [-7.857, 4.536, 9.743], [-9.822, 7.939, 9.743], [-3.929, 4.536, 9.743], [-5.893, 7.939, 9.743], [-11.786, 4.536, 9.743], [-0.0, 4.536, 9.743], [-1.964, 1.134, 9.743], [-9.79, 5.593, 11.497], [-11.883, 9.036, 11.531], [-5.933, 5.753, 11.635], [-7.815, 2.346, 11.649], [0.012, 2.317, 11.503], [-1.867, 5.653, 11.514], [-3.975, 2.206, 11.483], [-7.853, 4.606, 12.287], [-9.879, 7.906, 12.204], [-3.862, 4.518, 12.206], [-5.884, 8.0, 12.28], [-11.803, 4.52, 12.208], [-13.77, 7.904, 12.246], [-1.956, 1.144, 12.208], [-10.164, 3.134, 13.805], [-11.534, 6.507, 13.748], [-5.408, 3.668, 13.776], [-8.323, 7.019, 13.748], [-0.009, 0.418, 13.781], [-2.244, 3.164, 13.66], [-3.547, 6.618, 13.791], [-9.847, 5.668, 15.248], [-11.784, 9.103, 15.297], [-5.761, 5.554, 15.252], [-7.976, 2.129, 15.199], [0.055, 2.26, 15.248], [-1.938, 5.82, 15.3], [-3.881, 2.347, 15.236], [-7.84, 4.446, 14.929], [-9.925, 7.901, 16.09], [-3.77, 4.578, 16.09], [-5.888, 7.866, 14.906], [-11.785, 4.486, 16.072], [-0.021, 4.568, 14.856], [-1.91, 1.261, 16.057], [-15.537, 12.081, 18.277], [-14.226, 9.286, 18.332], [-13.073, 13.471, 18.358], [-19.339, 13.695, 18.312], [-18.131, 10.961, 18.338], [-16.795, 14.933, 18.297], [-22.919, 15.109, 18.383], [-21.722, 12.401, 18.408], [-20.543, 16.462, 18.293], [-25.534, 14.076, 18.304], [-24.211, 17.886, 18.282], [-14.946, 14.135, 20.369], [-13.66, 11.367, 20.376], [-12.36, 8.603, 20.366], [-18.634, 15.677, 20.382], [-17.393, 12.898, 20.365], [-16.156, 10.111, 20.348], [-22.406, 17.228, 20.417], [-21.126, 14.446, 20.454], [-19.889, 11.649, 20.449], [-24.906, 16.029, 20.37], [-23.67, 13.215, 20.376], [-15.521, 12.138, 22.468], [-14.271, 9.354, 22.468], [-13.021, 13.375, 22.468], [-19.271, 13.684, 22.468], [-18.021, 10.901, 22.468], [-16.771, 14.922, 22.468], [-23.021, 15.231, 22.468], [-21.771, 12.447, 22.468], [-20.521, 16.468, 22.468], [-25.522, 13.994, 22.468], [-24.272, 18.015, 22.468], [-14.896, 14.148, 24.518], [-13.646, 11.365, 24.518], [-12.396, 8.581, 24.518], [-18.646, 15.695, 24.518], [-17.396, 12.911, 24.518], [-16.146, 10.128, 24.518], [-22.396, 17.242, 24.518], [-21.146, 14.458, 24.518], [-19.896, 11.674, 24.518], [-24.896, 16.004, 24.518], [-23.646, 13.22, 24.518]]}, "structure_relaxed_by_DFT": {"cell_angstrom": [[0.0, 6.805, 0.0], [-13.75, 3.402, 0.0], [0.0, 0.0, 30.018]], "elements": ["O", "O", "O", "O", "O", "O", "O", "La", "La", "La", "La", "La", "La", "La", "O", "O", "O", "O", "O", "O", "O", "La", "La", "La", "La", "La", "La", "La", "O", "O", "O", "O", "O", "O", "O", "O", "O", "O", "O", "O", "O", "O", "La", "La", "La", "La", "La", "La", "La", "O", "O", "O", "O", "O", "O", "O", "La", "La", "La", "La", "La", "La", "La", "O", "O", "O", "O", "O", "O", "O", "Au", "Au", "Au", "Au", "Au", "Au", "Au", "Au", "Au", "Au", "Au", "Au", "Au", "Au", "Au", "Au", "Au", "Au", "Au", "Au", "Au", "Au", "Au", "Au", "Au", "Au", "Au", "Au", "Au", "Au", "Au", "Au", "Au", "Au", "Au", "Au", "Au", "Au", "Au", "Au", "Au", "Au", "Au", "Au"], "positions_angstrom": [[-9.816, 5.675, 5.5], [-11.78, 9.077, 5.5], [-5.888, 5.675, 5.5], [-7.852, 2.272, 5.5], [-13.745, 5.675, 5.5], [-1.959, 5.675, 5.5], [-3.923, 2.272, 5.5], [-7.84, 4.549, 6.103], [-9.804, 7.951, 6.103], [-3.911, 4.549, 6.103], [-5.876, 7.951, 6.103], [-11.768, 4.549, 6.103], [-13.733, 7.951, 6.103], [-1.947, 1.147, 6.103], [-9.841, 3.388, 7.606], [-11.805, 6.79, 7.606], [-5.912, 3.388, 7.606], [-7.876, 6.79, 7.606], [-0.019, 6.79, 7.606], [-1.983, 3.388, 7.606], [-3.948, 6.79, 7.606], [-9.818, 5.673, 9.084], [-11.782, 9.076, 9.084], [-5.889, 5.673, 9.084], [-7.853, 2.271, 9.084], [-13.746, 5.673, 9.084], [-1.96, 5.673, 9.084], [-3.925, 2.271, 9.084], [-7.857, 4.536, 9.743], [-9.822, 7.939, 9.743], [-3.929, 4.536, 9.743], [-5.893, 7.939, 9.743], [-11.786, 4.536, 9.743], [0.0, 4.536, 9.743], [-1.964, 1.134, 9.743], [-9.79, 5.61, 11.5], [-11.855, 9.041, 11.56], [-5.924, 5.738, 11.62], [-7.814, 2.333, 11.631], [0.013, 2.313, 11.533], [-1.889, 5.657, 11.538], [-3.962, 2.216, 11.495], [-7.849, 4.591, 12.261], [-9.835, 7.908, 12.176], [-3.893, 4.517, 12.179], [-5.883, 7.984, 12.258], [-11.782, 4.525, 12.175], [-13.766, 7.92, 12.23], [-1.96, 1.145, 12.173], [-10.04, 3.224, 13.742], [-11.545, 6.597, 13.735], [-5.524, 3.585, 13.719], [-8.191, 6.946, 13.688], [-0.006, 0.298, 13.742], [-2.2, 3.247, 13.66], [-3.652, 6.668, 13.752], [-9.822, 5.664, 15.202], [-11.755, 9.065, 15.164], [-5.781, 5.579, 15.214], [-7.92, 2.168, 15.17], [0.054, 2.229, 15.185], [-1.94, 5.764, 15.181], [-3.886, 2.32, 15.192], [-7.822, 4.475, 15.144], [-9.888, 7.908, 16.041], [-3.786, 4.563, 16.051], [-5.883, 7.885, 15.106], [-11.771, 4.457, 15.985], [-0.002, 4.53, 14.992], [-1.916, 1.208, 15.976], [-15.531, 12.016, 18.176], [-14.227, 9.282, 18.24], [-13.098, 13.469, 18.263], [-19.336, 13.652, 18.249], [-18.132, 10.942, 18.28], [-16.756, 14.841, 18.198], [-22.949, 15.14, 18.334], [-21.757, 12.426, 18.36], [-20.558, 16.467, 18.273], [-25.563, 14.122, 18.183], [-24.29, 17.995, 18.194], [-14.945, 14.126, 20.27], [-13.673, 11.364, 20.257], [-12.385, 8.61, 20.261], [-18.621, 15.645, 20.254], [-17.394, 12.875, 20.257], [-16.159, 10.086, 20.238], [-22.45, 17.245, 20.297], [-21.132, 14.453, 20.349], [-19.908, 11.64, 20.35], [-24.931, 16.031, 20.256], [-23.694, 13.228, 20.275], [-15.535, 12.129, 22.314], [-14.284, 9.345, 22.314], [-13.034, 13.366, 22.314], [-19.285, 13.675, 22.314], [-18.035, 10.892, 22.314], [-16.785, 14.912, 22.314], [-23.035, 15.222, 22.314], [-21.785, 12.438, 22.314], [-20.535, 16.459, 22.314], [-25.535, 13.984, 22.314], [-24.285, 18.006, 22.314], [-14.91, 14.139, 24.364], [-13.66, 11.356, 24.364], [-12.41, 8.572, 24.364], [-18.66, 15.686, 24.364], [-17.41, 12.902, 24.364], [-16.16, 10.118, 24.364], [-22.41, 17.232, 24.364], [-21.16, 14.448, 24.364], [-19.91, 11.665, 24.364], [-24.91, 15.995, 24.364], [-23.66, 13.211, 24.364]]}, "notes_on_the_results": {"warnings": ["The ceramic's top, from which the height is taken, is at its highest O, and 0.28 Å above the bare face's. Of the atoms in its outer 1 Å, 4 of 7 O have risen by 0.20 to 0.28 Å and 3 of 7 O have sunk by 0.63 to 0.78 Å. The rest have kept their heights within 0.1 Å."]}, "run_times": ["search of a film's placings with PET-MAD (114 atoms): 121 s on 16 vCPUs (AMD EPYC).", "r²SCAN+rVV10 relaxation of a slab, 5 runs (44 to 114 atoms): 27 to 434 s each on 16 vCPUs (AMD EPYC, Intel Xeon).", "r²SCAN+rVV10 levels of a slab (114 atoms): 483 s on 16 vCPUs (Intel Xeon)."]}